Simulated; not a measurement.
{"formula": "AgHgNiF6", "space_group": "C2/c", "property": "Bader charges", "method": {"name": "r²SCAN+U (U = 2.4 eV on Ni), with Bader's analysis of the density", "program": "our DFT code", "known_error": "In our tests on over 100 crystals, our DFT code's and VASP's mean charges of an element differed by 0.01 e in the median, and by about 0.3 e at most, in perchlorates, where our DFT code's match a calculation with all the electrons."}, "notes": ["A Bader charge is not an oxidation state: in a salt it's usually smaller, and in an alloy it also counts how the atoms share the space.", "Our own script averages the atoms' charges, and gives any maximum of the density on a bond between two like atoms of a non-metal or metalloid to those atoms.", "The values leave out spin–orbit coupling.", "The remaining notes are on the crystal's structure and ground state.", "r²SCAN+U can choose the wrong magnetic order, or give one to a crystal that really has none."], "caution": "The crystal's structure or ground state is in some doubt; see the notes after the results.", "structure": {"cell": {"a": 5.383, "b": 10.283, "c": 9.017, "beta": 90.42}, "sites": [["Ag", "4a", 0, 0, 0], ["Hg", "4e", 0, 0.3223, 0.25], ["Ni", "4e", 0, 0.6494, 0.25], ["F", "8f", 0.1559, 0.2057, 0.6369], ["F", "8f", 0.1768, 0.487, 0.6348], ["F", "8f", 0.2036, 0.1445, 0.1161]], "relaxed_in": "r²SCAN+U (U = 2.4 eV on Ni)", "starting_structure": "a calculated one from the Alexandria database"}, "values": {"mean_charges_e": {"Ag": 1.27, "Hg": 1.33, "Ni": 1.51, "F": -0.69}, "mean_basin_volumes_Å3": {"Ag": 16.3, "Hg": 19.1, "Ni": 8.6, "F": 13.5}}, "ground_state": {"method": "r²SCAN+U", "program": "our DFT code", "energy_above_hull_meV_per_atom": 55, "magnetic_order": "antiferromagnetic", "kind_of_order_is_decided_in_this_method": false}, "notes_on_the_results": {"notes": ["The remaining notes are on the crystal's structure and ground state.", "The crystal's relaxation began in space group P-31c with 18 atoms in the primitive cell, and didn't keep that symmetry.", "The magnetic order is undecided, since the lowest states are too close to rank with confidence.", "The gap depends on the order: in r²SCAN+U and on the same k-points, another state, with a net moment of 1.0 μB per formula unit, has a gap that is 0.09 eV narrower.", "The crystal has moments on Ag, which has no U, and in our tests on such compounds the gap in r²SCAN+U was typically a third of HSE06's."]}, "run_times": {"this_property": ["Our DFT code, r²SCAN+U single point with Bader charges (36 atoms, 84 k-points, spin-polarised): 2.9 min on 16 vCPUs (Intel Xeon)."]}}